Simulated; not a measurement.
{"formula": "Hg2CdZnS4", "space_group": "I-42m", "property": "point defect", "of": {"defect": "Yb on Hg's site"}, "method": {"name": "r²SCAN supercell at one k-point, searched from several starting structures in PBEsol, corrected for its size, and set against HSE06's band edges", "program": "VASP 6.6.1, with our DFT code for the band edges and the permittivity, and pydefect 0.10.1 for the correction", "known_error": "Levels of a 4f shell weren't checked against measurement, but in r²SCAN Eu's lay 1.1 and 2.9 eV nearer the valence band, in two crystals, than an empirical model of spectra puts them; formation energies were 0.5 eV off for Schottky and Frenkel pairs, nearly all in halides, and a like calculation of neutral oxygen vacancies was 0.8 eV off."}, "notes": ["Charges from +2 to −2 were calculated, in a supercell of 48 atoms whose images lie 10.8 Å apart. There, at one mean-value k-point, away from Γ, VASP relaxed 14 defect structures with PBEsol, and then, with r²SCAN, the best at each charge that the defect held. A relaxation stops, often at its first step in the second functional, once it is predicted to gain under 4 meV more in the first or 8 meV in the second, and that gain is counted. One that runs out of steps may have up to 50 meV left. The size correction (after Kumagai and Oba) uses a static permittivity of 12.9 to 16.5 by axis.", "An electron that might trap itself beside it wasn't sought. Only the nearest neighbours are listed, so longer bonds may be left out."], "caution": "Some of these results are doubtful; see the notes after them.", "structure": {"cell": {"a": 5.783, "c": 11.514}, "sites": [["Hg", "4d", 0, 0.5, 0.25], ["Cd", "2a", 0, 0, 0], ["Zn", "2b", 0, 0, 0.5], ["S", "8i", 0.2349, 0.2349, 0.3835]], "relaxed_in": "r²SCAN", "starting_structure": "a calculated one from the Alexandria database"}, "values": {"stable_charges": null, "transition_levels": null, "formation_energy_with_fermi_level_at_valence_band_top_eV": null, "formation_energy_with_fermi_level_in_mid_gap_eV": null}, "ground_state": {"method": "r²SCAN", "program": "our DFT code", "energy_above_hull_meV_per_atom": 24, "magnetic_order": "none"}, "notes_on_the_results": {"notes": ["The band edges are HSE06's, by our DFT code, 1.4 eV apart. Aligned by the mean electrostatic potential, HSE06's valence-band top lies 0.37 eV below r²SCAN's, and its conduction-band bottom 0.24 eV above r²SCAN's, whose gap is 0.76 eV with the supercell's settings. These values leave out spin–orbit coupling, which hardly changes the ground state's gap. Unless it is said below, a deep level stays put while those edges move, so its depth changes by that edge's shift.", "The defect's levels aren't settled, since at a charge of +2, +1, −1 and −2 a run didn't finish or didn't settle.", "The study goes on without counting those runs of the defect, so none of the numbers below is settled. That leaves no calculated state at a charge of +2 and −1, though one there may be stable. It may lie far lower, so any formation energy below may be far too high, and any charge beyond those that were calculated is a guess. As the Fermi level rises through the gap, the defect's charge goes from +1 to 0. (+1/0) lies 0.99 eV above the valence-band top and 0.38 eV below the conduction-band bottom.", "At a charge of 0, it has 4 S at 2.63 Å, where Hg had 4 S at 2.56 Å. At a charge of +1, with one unpaired electron and 71% of the atoms' spin on one Yb, it has 4 S at 2.58 Å, where Hg had 4 S at 2.56 Å.", "Formation energy, not settled: 0.60 eV with the Fermi level in mid-gap (−0.08 eV at the valence-band top and 0.90 eV at the conduction-band bottom), under the conditions of growth that favour the defect most, with chemical potentials, counted from the elements at 0 K, of −4.56 eV for Yb and 0.00 eV for Hg, in equilibrium with elemental Hg, solid HgS from the Materials Project and solid Yb₈S₁₁ (structure by analogy). Where the energy is below zero, the defect would form until it had moved the Fermi level. These energies put the crystal 24 meV per atom above its competing phases of other formulas, which is within the functional's error, so it is taken as level with them, which narrows the chemical potentials' range or fixes them.", "At a charge of 0 the defect can capture a hole from the valence-band top, which frees 0.99 eV. Its luminescence isn't settled, since its levels aren't, so these numbers are only for information. The atoms then move, by 1.2 amu^½ Å in mass-weighted distance, and give 0.15 eV to phonons, so the emission peaks at 0.83 eV. Of that relaxation, 0.11 eV is the correction for the cell's size, mostly for the ions' polarisation beyond it. The motion and its forces are only those within the cell. They relax too little within the cell for the phonons' energy to be told from noise, but by a classical estimate the band is 0.21 eV wide at half its height at 300 K. As it came, that energy is 27 meV, for a Huang–Rhys factor of 5.5, which is only for information. The two states' parabolas cross 1.1 eV up, which is the classical barrier to capture without light. Any error in HSE06's gap passes into these energies.", "At a charge of +2, +1, 0, −1 and −2 at least one starting structure didn't settle, or rearranged the whole cell, and is left out. Where Yb has a partly filled d or f shell, its levels are less sure, since r²SCAN misplaces such a shell. Spin–orbit coupling is left out, though it is strong in the f shell of Yb. Not every starting structure settled in the search for a distortion that traps a hole at a charge of 0, so a lower state at a charge of +1 may have been missed.", "These further numbers aren't settled. At a charge of +1 the search for a trapped hole found one that is bound by 1.71 eV, but its level reached the gap's other edge, where this method can't follow it.", "The remaining notes are on the crystal's structure and ground state.", "Without spin–orbit coupling, a narrow gap in r²SCAN of a compound of Sb, Te, Hg or Tl can be too wide as well as too narrow."]}, "run_times": {"this_property": ["Our DFT code, HSE06 single point (8 atoms, 75 k-points): 32 s on 16 vCPUs (AMD EPYC).", "Our DFT code, r²SCAN single point with band energies (8 atoms, 5×5×5 k-mesh, bands at 4 k-points): 8 s on 4 vCPUs (AMD EPYC).", "Our DFT code, r²SCAN DFPT Γ-point phonons, permittivity and Born charges with their ground state (8 atoms, 200 k-points, further k-points of its own for the field's response): 52 s on 16 vCPUs (AMD EPYC).", "pydefect, finite-size charge corrections, 11 runs: 1 to 3 s each on 4 vCPUs (AMD EPYC), summing to 24 s.", "Its runs, timed or not, include those on the perfect crystal, and any on an element, but not those behind its hull of competing phases."]}}